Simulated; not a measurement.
{"formula": "Ti8InBi2", "space_group": "C2/m", "property": "orbital make-up of the electronic states", "method": {"name": "r²SCAN, with Löwdin's projections of the states", "program": "our DFT code", "known_error": "In our tests on 61 crystals, our DFT code and VASP agreed within 0.05 eV on a centre and 1 point on a share nine times in ten, but another choice of orbitals often changes a share by 10 to 60% of itself, and typically moves a centre by 0.1 eV, or by 0.3 for an early metal's d and 0.7 for a metal's p."}, "notes": ["Our DFT code projects the states on free atoms' orbitals, made orthogonal by Löwdin's method, and our own script averages over energy, so counts and shares are approximate.", "A shell's centre is the mean energy of the middle 80% of its filled states, over all its element's atoms, and its marks are the means around their 10% and 90% points. Its count includes its share of the bonds, so a formally empty shell has one too.", "Energies are from the Fermi level, and states are counted down to −17 eV. A shell may have gaps between its marks, so its centre is a mean and needn't be a level. Weight in a distant band can pull a mark far out, and the centre too.", "Densities of states are of both spins, and are converged to about 5%, except beside narrow peaks and in dips. Those at the Fermi level are averaged over about 0.1 eV, so beside a steep edge they take in its tail.", "The rest of the states lies in shells that aren't named, such as most elements' outer s, or in no orbital, as between the atoms. Most metals' empty p shells aren't projected on, so their neighbours' counts and shares take in part of that weight.", "These states are calculated without spin–orbit coupling, which would split Bi 6p and In 5p.", "The remaining notes are on the crystal's structure and ground state.", "r²SCAN can give a metal moments that are too large, or that the real one lacks, and can choose the wrong order."], "values": {"filled_shells": {"Ti 3d": {"electrons_per_atom": 3.0, "centre_eV": -1.25, "lower_mark_eV": -3.5, "upper_mark_eV": -0.3}, "In 5s": {"electrons_per_atom": 1.2, "centre_eV": -6.24, "lower_mark_eV": -7.1, "upper_mark_eV": -3.6}, "In 5p": {"electrons_per_atom": 2.7, "centre_eV": -2.44, "lower_mark_eV": -4.8, "upper_mark_eV": -0.8}, "Bi 6s": {"electrons_per_atom": 1.6, "centre_eV": -11.99, "lower_mark_eV": -12.6, "upper_mark_eV": -9.0}, "Bi 6p": {"electrons_per_atom": 3.7, "centre_eV": -3.8, "lower_mark_eV": -5.4, "upper_mark_eV": -1.8}}, "states_at_the_fermi_level_per_eV_per_atom": 0.51, "mean_states_per_eV_per_atom_in_ranges_from_the_fermi_level": {"−1.5 to 0 eV": 1.19, "−0.3 to 0 eV": 0.77, "0 to 0.3 eV": 0.56, "0 to 1.5 eV": 0.99}, "shares_at_the_fermi_level_percent": {"Ti 3d": 88, "Bi 6p": 3, "In 5p": 2, "the rest": 7}, "states_at_the_fermi_level_per_eV_per_atom_of_its_element": {"Ti 3d": 0.62, "In 5s": 0.009, "In 5p": 0.11, "Bi 6s": 0.005, "Bi 6p": 0.077}}, "structure": {"cell": {"a": 14.121, "b": 4.703, "c": 7.251, "beta": 119.52}, "sites": [["Ti", "4i", 0.0863, 0, 0.4464], ["Ti", "4i", 0.18, 0, 0.8933], ["Ti", "4i", 0.3557, 0, 0.8129], ["Ti", "4i", 0.4678, 0, 0.2567], ["In", "2a", 0, 0, 0], ["Bi", "4i", 0.2915, 0, 0.3533]], "relaxed_in": "r²SCAN", "starting_structure": "a calculated one from the Alexandria database"}, "ground_state": {"method": "r²SCAN", "program": "our DFT code", "energy_above_hull_meV_per_atom": 36, "magnetic_order": "antiferromagnetic"}, "notes_on_the_results": {"notes": ["Within 1.5 eV of the Fermi level the density of states, per eV and atom and averaged over about 0.1 eV, is highest (1.86) at −0.90 eV. It stays above half of that from −1.58 to −0.58 eV, which reaches beyond those 1.5 eV. Within 1.5 eV of the Fermi level it is lowest (0.50) at +0.05 eV."]}, "run_times": {"this_property": ["Our DFT code, r²SCAN single point with density of states (22 atoms, 120 k-points, 756-point k-mesh for the density of states, spin-polarised): 5.0 min on 16 vCPUs (AMD EPYC)."]}}